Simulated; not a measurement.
{"formula": "MnFeOTe", "space_group": "P2_1/m", "property": "relaxed structure and formation energy", "method": {"name": "r²SCAN", "program": "dft", "known_error": "On magnetic metals in our tests, it missed measured formation enthalpies by 0.08 eV per atom and volumes by 2% on average. Its competing phases and elements may have used any of our builds. Put on one zero, their energies agreed within 0.13 meV per atom in nine of ten, but about one magnetic run in fifty ended in another state."}, "notes": ["A learned potential took the relaxation's first steps, and DFT finished it. No distortion of lower symmetry was looked for, except any that an order of spins or orbitals brings, so the crystal may be unstable against one.", "The values with spin–orbit coupling rest on a further run, with no atom moved and the spins started along c. All the others leave it out.", "The hull is built from a list of measured and predicted phases of these elements, in the same method. Most of those were relaxed by a learned potential and then loosely by DFT, which in a few left the potential's cell as it was.", "In our tests the cohesive energies of 22 transition metals missed by 0.4 eV per atom on average, and a compound carries its elements' errors in proportion.", "The states at the Fermi level are averaged over about 0.1 eV.", "Our list of phases has no other structure of this formula, so none was compared.", "r²SCAN can give a metal moments that are too large, or that the real one lacks, and can choose the wrong order.", "r²SCAN puts the magnetic metals Cr, Fe and Co too low in energy beside many of their compounds, so this crystal's energy above the hull may be too high."], "caution": "Some of these results are doubtful; see the notes after them.", "structure": {"cell": {"a": 6.141, "b": 3.906, "c": 7.015, "beta": 115.27}, "sites": [["Mn", "2e", 0.0414, 0.25, 0.1783], ["Fe", "2e", 0.5801, 0.25, 0.6313], ["O", "2e", 0.9008, 0.25, 0.8481], ["Te", "2e", 0.6506, 0.25, 0.2846]], "relaxed_in": "r²SCAN", "before_relaxation": {"source": "a calculated one from the Open Quantum Materials Database", "space_group": "P4/nmm", "origin_choice": 2, "cell": {"a": 5.253, "c": 6.577}, "sites": [["Mn", "2c", 0.25, 0.25, 0.2533], ["Fe", "2c", 0.25, 0.25, 0.8059], ["O", "2c", 0.25, 0.25, 0.5351], ["Te", "2a", 0.75, 0.25, 0]]}}, "values": {"formation_energy_eV_per_atom": -0.948, "energy_above_hull_meV_per_atom": 89, "cohesive_energy_eV_per_atom": 4.2, "band_gap_eV": 0.0, "states_at_fermi_level_per_eV_per_atom": 0.28, "unenhanced_sommerfeld_coefficient_mJ_per_K2_per_mol_of_atoms": 0.65, "density_g_per_cm3": 5.55, "volume_Å3_per_atom": 19.02, "magnetic_order": "ferrimagnetic", "kind_of_order_is_decided_in_this_method": true, "net_moment_μB_per_formula_unit": 1.21, "formation_energy_with_spin_orbit_eV_per_atom": -0.944, "band_gap_with_spin_orbit_eV": 0.0, "states_at_fermi_level_with_spin_orbit_per_eV_per_atom": 0.27, "dimensions_of_bonding": 3, "is_polar": false, "nearest_neighbours_Å": {"Fe–O": 1.91, "Mn–O": 2.01, "Fe–Te": 2.62}, "neighbours": {"Mn": "3 O (2 at 2.01 and 1 at 2.10 Å), 1 Te at 2.80 Å and 2 Fe at 2.89 Å [MnO₃Te, with angles of 84, 103, 107 and 153°; 1 more Te at 3.49 Å]", "Fe": "1 O at 1.91 Å, 2 Fe at 2.58 Å, 3 Te (2 at 2.62 and 1 at 2.65 Å) and 2 Mn at 2.89 Å [FeOTe₃ tetrahedron, angles 96 to 122°]", "O": "1 Fe at 1.91 Å and 3 Mn (2 at 2.01 and 1 at 2.10 Å)", "Te": "3 Fe (2 at 2.62 and 1 at 2.65 Å) and 1 Mn at 2.80 Å"}, "shortest_distances_of_other_pairs_Å": {"Mn–Mn": 3.04}, "lowest_mixture_of_other_formulas": [{"formula": "Mn3O4", "space_group": "I4_1/amd", "share_of_atoms": 0.438, "formation_energy_eV_per_atom": -2.083}, {"formula": "FeTe", "space_group": "Cmme", "share_of_atoms": 0.375, "formation_energy_eV_per_atom": -0.134, "structure_is_from": "the Materials Project"}, {"formula": "MnTe", "space_group": "P4/nmm", "share_of_atoms": 0.125, "formation_energy_eV_per_atom": -0.607, "structure_is_from": "our own calculations"}, {"formula": "Fe", "share_of_atoms": 0.062}], "energy_above_that_mixture_meV_per_atom": 89}, "notes_on_the_results": {"notes": ["The crystal's relaxation moved far from the starting structure.", "The crystal's relaxation began in space group P4/nmm with 8 atoms in the primitive cell, and didn't keep that symmetry.", "Through its 3 O and 1 Te, Mn shares edges with 2 Mn, and corners with 2 Mn (Mn–O–Mn 153°) and 6 Fe. Through its 1 O and 3 Te, Fe shares edges with 2 Fe, and corners with 6 Mn and 2 Fe (Fe–Te–Fe 96°).", "The formation energy is relative to antiferromagnetic δ-Mn (lower in r²SCAN than its usual form), ferromagnetic bcc Fe, O₂ molecules and trigonal Te.", "The MnTe in the mixture lies 49 meV per atom below its usual form, which is in space group P6_3/mmc (COD 1537607).", "Against the structure on which the magnetic orders were first compared, the lowest one's relaxation strains the crystal by up to 28.4% and shifts atoms by up to 1.72 Å.", "Its electrons could fill whole bands, but these overlap the next by at least 0.89 eV."]}, "run_times": {"relaxation_and_ground_state": ["The learned potential PET-OMat, first guess at the structure, which DFT may not use (8 atoms): 10 s on 4 vCPUs (AMD EPYC).", "r²SCAN single point, 17 runs (spin-polarised): from 10 s (8 atoms, 54 k-points) to 35 s (8 atoms, 500 k-points) on 4 vCPUs (AMD EPYC), summing to 6.4 min.", "r²SCAN single point, 30 runs (spin-polarised): from 9 s (16 atoms, 128 k-points, light settings) to 36 s (16 atoms, 294 k-points) on 16 vCPUs (AMD EPYC), summing to 7.8 min.", "r²SCAN relaxation, 24 runs (spin-polarised): from 11 s (8 atoms, 120 k-points, 2 steps) to 2.1 min (16 atoms, 108 k-points, 33 steps) on 16 vCPUs (AMD EPYC), summing to 15 min.", "r²SCAN single point (8 atoms, 60 k-points, spin-polarised): 28 s on 4 vCPUs (AMD EPYC).", "r²SCAN single point with band energies (8 atoms, 616 k-points, bands at 426 k-points, spin-polarised): 30 s on 16 vCPUs (AMD EPYC).", "r²SCAN single point with density of states (8 atoms, 128 k-points, 1,024-point k-mesh for the density of states, spin-polarised): 14 s on 16 vCPUs (AMD EPYC).", "r²SCAN+SOC single point with density of states (8 atoms, 128 k-points, 1,024-point k-mesh for the density of states): 58 s on 16 vCPUs (AMD EPYC).", "Together these used 7.1 vCPU-hours."]}}